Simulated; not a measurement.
{"formula": "La5Pt2In", "space_group": "I4/mcm", "property": "plasma frequency and Fermi velocity", "method": {"name": "r²SCAN", "program": "The DFT code and BoltzTraP2 26.3.1", "known_error": "In our tests on 28 metals, its plasma frequencies missed the measured ones by 13% in the median and were mostly too high, most of all in the magnets Fe and FeSn, at 1.7 and 2.6 times the measured."}, "notes": ["BoltzTraP2 interpolated the bands from 728 irreducible k-points. The sums over the Fermi surface are at 300 K, without spin–orbit coupling. The plasma frequency is Drude's, unscreened. All electrons are taken to have one mean free path λ, which isn't calculated. Correlations that make electrons heavier are left out.", "These are the figures of the magnetic order that is given, and can change much with that order."], "caution": "The crystal's structure or ground state is in some doubt; see the notes after the results.", "structure": {"cell": {"a": 8.24, "c": 14.175}, "sites": [["La", "4c", 0, 0, 0], ["La", "16l", 0.1594, 0.6594, 0.1366], ["Pt", "8h", 0.3632, 0.8632, 0], ["In", "4a", 0, 0, 0.25]], "relaxed_in": "r²SCAN", "starting_structure": "a calculated one from the Alexandria database"}, "values": {"plasma_frequency_eV": 2.2, "rms_fermi_velocity_1e5_m_per_s": 2.51, "resistivity_times_mean_free_path_1e-16_ohm_m2": 27.6, "lowest_plasma_frequency_eV": 2.1, "highest_plasma_frequency_eV": 2.25, "resistivity_times_mean_free_path_along_best_axis_1e-16_ohm_m2": 26.9, "resistivity_times_mean_free_path_along_worst_axis_1e-16_ohm_m2": 29.0, "spin_polarisation_of_current_percent": -5}, "ground_state": {"method": "r²SCAN", "program": "dft", "energy_above_hull_meV_per_atom": 13, "magnetic_order": "ferromagnetic", "kind_of_order_is_decided_in_this_method": false}, "notes_on_the_results": {"notes": ["The plasma frequency is 2.25 eV in the ab plane and 2.10 along c, with a root mean square of 2.20.", "The resistivity times λ is 26.9 × 10⁻¹⁶ Ω m² in the ab plane and 29.0 along c, with a harmonic mean of 27.6.", "The mean plasma frequency is 1.52 eV for the majority spin and 1.60 eV for the minority spin, which add in squares. In these sums the two spins have 0.47 and 0.41 states per eV and atom, with root-mean-square velocities of 2.36 and 2.68 × 10⁵ m/s. With one relaxation time, the current's spin polarisation is 5%, in favour of the minority spin.", "The remaining notes are on the crystal's structure and ground state.", "The magnetic order is undecided, since the lowest states are too close to rank with confidence. DFT often gives a metal weak moments that the real one lacks, so this one's may not be real."]}, "run_times": {"this_property": ["r²SCAN single point with band energies, 10 runs (16 atoms, 200 k-points, spin-polarised): from 68 s (bands at 22 k-points) to 3.6 min (bands at 320 k-points) on 16 vCPUs (AMD EPYC), summing to 24 min.", "BoltzTraP2, band interpolation and Boltzmann transport, 5 runs (16 atoms): from 3 s (22 bands, 22 irreducible k-points) to 10 s (23 bands, 728 irreducible k-points) on 4 vCPUs (AMD EPYC), summing to 27 s.", "Together these used 6.5 vCPU-hours."]}}